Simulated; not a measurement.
{"material": "amorphous La₂O₃", "defect": "Al in place of La", "method": "These results are calculated by density functional theory, in the hybrid HSE06 unless a key names another functional. The film is modelled by 6 periodic cells, with no surface, which were chosen from 9 for a low energy and a wide gap. First the learned potential PET-MAD-S 1.6 quenched them from the melt at about 400 K/ps, with springs to keep hot anions from pairing. r²SCAN then aged each by keeping whichever of over 100 local disturbances lowered it, and r²SCAN+rVV10 relaxed it to zero stress. Plain r²SCAN then relaxed its atoms once more. Each site is a random La atom of a cell. The film only relaxes about the defect, and isn't melted or annealed with it, so an impurity that was there during growth may be bonded otherwise. Our plane-wave PAW DFT code relaxed each charge at fixed volume and spin, first in r²SCAN (500 eV) from distorted starts and from the neighbouring charges' structures, and then in HSE06 (450 eV) from the best of those, at Γ. Spin–orbit coupling and zero-point motion are left out. Charged cells have Kumagai and Oba's correction, and vertical levels that of Gake et al., both in our own code, with the film's dielectric constants from perturbation theory in r²SCAN, at Γ in one to three of its cells.", "known_error": "In our tests, mostly on vacancies, H and main-group guests in oxides and nitrides, a site's thermodynamic level in HSE06 moved by 0.05 eV in VASP at the same structures (root mean square), by 0.2 in a cell four times as large, and by 0.2 with 60% more starts, which moved a mean of six sites by 0.1. Most hardly moved, and a few by 1 eV or more. Those starts moved HSE06's vertical levels by 0.4 eV, and formation energies in both HSE06 and r²SCAN by 0.2, apart from two sites in Si₃N₄. Where we compared them, HSE06's gaps of such cells lay from about 1.5 eV under measured ones (SiO₂ and AlN) to about 1 over (Nb₂O₅), so whether a level near an edge is in a real film's gap isn't settled.", "check_against_measurements": "In HSE06, eleven vertical levels in amorphous oxides were 0.9 eV from measured absorption, photoemission and detrapping energies (root mean square), which misses our bar of 0.6, though an absorption also has the attraction that these leave out. The error in a change was 1.2 eV, against 2.1 for predicting none. HSE06's thermodynamic levels in two silicate glasses failed against redox potentials in melts: under 80% of pairs were in order, and changes were worse than predicting none. A melt compensates each charge and these cells don't, and the errors follow the defect's charge, by about 1 eV for each unit.", "definitions": "A level is the Fermi level at which two relaxed charges are equal in energy, whatever barrier lies between them. A vertical level keeps the atoms of its first charge, and has no attraction between electron and hole. Each method's edges are its own highest filled and lowest empty levels of the same cell with nothing added. They can be tail states, and they and the film's own traps can lie on the miscoordinated atoms that a fast quench leaves. U is the level at which a charge gains an electron less that at which it loses one. It is given only at sites where every carrier is on or beside the defect, and the spin on the Al changes in both steps with no bond between anions made or broken, so its mean needn't be the difference of the mean levels. A carrier counts as spread if under about half of it lies in a sphere of 15 atoms' volume. So small a cell can't hold a shallow, hydrogen-like state. A state with no unpaired electron is spin-restricted. Each method has its own state of each charge, which is the lowest that it found, except that one with a spread carrier has to be 0.7 eV lower to count, and one with a carrier trapped elsewhere 0.5 eV. Charges that weren't tried can be lower, as the film itself can trap further carriers. A bond is any contact within 0.45 Å of the covalent radii's sum that no third atom bridges at over 80°. Formation energies have the Fermi level at the method's own valence edge, and exchange atoms with fcc Al and double hcp La. They leave out what the glass itself gained, where undoing the defect shows a gain. If the Al held all the change, its formal valence would be the charge plus 3. An atom's spin or share is that in its Voronoi cell.", "charges_tried": ["+1", "0", "−1"], "site": "4 of 6", "place_angstrom": [10.4, 11.67, 1.53], "bonds_of_the_La_that_was_there_in_r2scan": "O at 2.33, O at 2.39, O at 2.41, O at 2.44, O at 2.48, O at 2.48 Å", "the_host_cells_atoms_by_number_of_bonds_in_r2scan": {"La": {"5": 1, "6": 29, "7": 12}, "O": {"3": 2, "4": 48, "5": 13}}, "structure_before_relaxing_made_from_the_r2scan_host": {"lattice_angstrom": [[11.757, 0.444, 0.135], [0.454, 12.668, -0.64], [0.139, -0.635, 12.331]], "positions_angstrom": {"La1": [8.71, 5.43, 1.19], "La2": [9.55, 11.95, 7.87], "La3": [7.86, 2.36, 2.75], "La4": [1.95, 3.36, 6.98], "La5": [11.93, 8.4, 2.04], "La6": [4.25, 1.99, 0.21], "La7": [7.84, 1.66, 11.31], "La8": [10.74, 0.7, 5.07], "La9": [5.92, 7.7, 11.26], "La10": [7.96, 8.59, 8.49], "La11": [1.58, 0.22, 9.69], "La12": [5.89, 8.88, 5.01], "La13": [4.77, 3.44, 4.09], "La14": [8.48, 4.96, 9.33], "La15": [11.64, 6.86, 7.69], "La16": [9.58, 9.23, 5.08], "La17": [0.75, 4.05, 10.49], "La18": [1.77, 1.39, 3.23], "La19": [6.97, 2.6, 7.31], "La20": [8.02, 5.66, 5.15], "La21": [7.64, 12.29, 4.85], "La22": [10.27, 7.35, 11.23], "La23": [2.16, 4.77, 1.53], "La24": [5.25, -0.96, 9.1], "La25": [11.74, 10.65, 10.45], "La26": [5.3, 6.48, 2.18], "La27": [1.14, 10.42, 6.13], "La28": [3.4, 10.69, 11.77], "La29": [4.45, 4.34, 10.56], "La30": [5.99, 12.09, 1.92], "La31": [3.02, 10.23, 2.89], "La32": [3.41, 8.79, 8.27], "La33": [8.03, 10.83, 11.3], "La34": [2.44, 7.03, 4.78], "La35": [8.1, 8.89, 1.88], "La36": [10.56, 2.59, 7.92], "La37": [-0.41, 4.47, 4.18], "La38": [3.42, 0.09, 6.18], "La39": [2.16, 7.85, -0.99], "La40": [11.33, 1.46, 12.9], "La41": [5.42, 6.02, 7.64], "O42": [1.22, 5.28, 5.9], "O43": [2.26, 9.37, 10.19], "O44": [12.27, 3.6, 2.28], "O45": [11.42, 0.79, 2.72], "O46": [8.13, 8.54, 11.21], "O47": [9.83, 7.42, 1.35], "O48": [8.14, 11.16, 1.25], "O49": [3.04, 2.19, 5.17], "O50": [7.15, 7.37, 3.6], "O51": [9.23, 4.46, 3.45], "O52": [9.61, 6.99, 8.87], "O53": [2.68, 3.68, -0.59], "O54": [0.21, 11.49, 8.22], "O55": [11.57, 2.82, 5.55], "O56": [4.14, 5.89, 12.44], "O57": [7.67, 10.12, 3.98], "O58": [8.8, 4.18, 7.06], "O59": [11.78, 2.26, 10.63], "O60": [3.45, 11.12, 7.32], "O61": [9.78, 4.99, 11.3], "O62": [6.14, 4.03, 8.84], "O63": [3.19, -0.22, 2.12], "O64": [0.87, 6.11, 3.08], "O65": [4.05, 6.95, 9.64], "O66": [11.14, 9.86, 0.01], "O67": [1.39, 9.01, 4.0], "O68": [4.2, 7.62, 6.37], "O69": [7.09, 7.39, 6.56], "O70": [13.69, 14.31, 7.12], "O71": [5.5, 10.52, 0.1], "O72": [5.76, 9.51, 9.17], "O73": [6.49, 4.34, 2.66], "O74": [6.12, 1.35, 4.09], "O75": [7.22, -0.28, 10.12], "O76": [0.99, 5.61, 12.44], "O77": [6.4, 1.03, 0.96], "O78": [5.87, 2.76, 11.55], "O79": [8.88, 1.02, 6.71], "O80": [3.78, -0.25, 10.81], "O81": [12.29, 7.08, 9.96], "O82": [5.61, 0.5, 7.2], "O83": [6.84, 6.63, 9.42], "O84": [1.34, 8.31, 6.98], "O85": [6.98, 7.05, 0.62], "O86": [3.42, 2.74, 2.22], "O87": [8.81, 0.43, 3.86], "O88": [9.71, -0.54, 12.38], "O89": [10.12, 6.95, 5.48], "O90": [10.69, 11.2, 5.74], "O91": [6.01, 4.39, 5.95], "O92": [0.95, -0.69, 11.87], "O93": [3.63, 5.39, 3.43], "O94": [8.66, 2.35, 9.26], "O95": [4.29, 8.31, 3.43], "O96": [7.96, 10.53, 6.83], "O97": [9.0, 3.03, 0.78], "O98": [5.02, 11.23, 4.12], "O99": [2.27, 9.46, 0.83], "O100": [10.22, 9.7, 2.94], "O101": [9.67, 10.15, 9.38], "O102": [11.62, 4.51, 8.41], "O103": [2.73, 4.11, 9.02], "O104": [1.92, 11.98, 4.32], "Al105": [10.4, 11.67, 1.53]}}, "gap_in_hse06_ev": 4.81, "gap_in_r2scan_ev": 3.78, "levels": [{"charges": "+1/0", "above_valence_edge_in_hse06_ev": 0.8, "below_conduction_edge_in_hse06_ev": 4.02, "above_valence_edge_in_r2scan_ev": 0.15, "notes_on_hse06": ["Here the spin changes on the atoms beside the Al, and hardly on the Al itself."]}, {"charges": "0/−1", "above_valence_edge_in_hse06_ev": 4.21, "below_conduction_edge_in_hse06_ev": 0.6, "above_valence_edge_in_r2scan_ev": 3.4, "notes_on_hse06": ["Here a carrier lies mainly on the film's atoms beyond the defect's first neighbours at charge −1, in a trap that the film has anyway or that the defect made."]}], "vertical_levels": [{"from_charge": "+1", "to_charge": "0", "above_valence_edge_in_hse06_ev": 2.66, "below_conduction_edge_in_hse06_ev": 2.15}], "gained_by_the_glass_itself_in_hse06_ev": 0.09, "gained_by_the_glass_itself_in_r2scan_ev": 0.09, "states_in_hse06": [{"charge": "+1", "unpaired_electrons": 1, "carriers": "on or beside the defect", "lowest_of_the_charges_tried_at_fermi_levels": "below 0.80 eV", "formation_energy_in_r2scan_ev": 0.74, "correction_included_in_hse06_ev": -0.17, "bonds_of_the_added_Al": "O at 1.78, O at 1.78, O at 1.79, O at 1.79 Å", "atoms_with_most_spin": [{"atom": "O45", "spin": 0.76, "from_the_added_atom_angstrom": 2.7, "bonds": "La at 2.43, La at 2.51, La at 2.52 Å"}, {"atom": "O87", "spin": 0.21, "from_the_added_atom_angstrom": 1.8, "bonds": "Al at 1.79, La at 2.31, La at 2.46, La at 2.98 Å"}], "other_minima": [{"uncorrected_energy_over_this_in_hse06_ev": 0.23, "unpaired_electrons": 1, "carriers": "some trapped elsewhere in the film"}], "unpaired_electrons_tried_in_either_method": [1], "starts": {"HSE06": 3, "r²SCAN": 12}, "largest_force_ev_per_angstrom": 0.041, "relaxed_positions_of_atoms_that_moved_over_0.15_angstrom": {"La2": [9.55, 12.11, 7.95], "La3": [7.68, 2.33, 2.5], "La4": [2.18, 3.41, 7.05], "La5": [11.95, 8.5, 1.84], "La7": [7.79, 2.15, 10.88], "La8": [10.73, 0.29, 4.92], "La9": [6.02, 7.82, 11.19], "La10": [7.98, 8.73, 8.33], "La11": [1.51, 0.35, 9.93], "La14": [8.67, 5.13, 9.03], "La15": [11.79, 6.81, 7.71], "La16": [10.21, 9.19, 4.7], "La17": [0.36, 3.99, 10.68], "La19": [7.08, 2.55, 7.14], "La20": [8.05, 5.76, 5.01], "La21": [7.47, 12.03, 5.01], "La22": [10.13, 7.4, 11.18], "La25": [11.72, 10.62, 10.61], "La27": [1.17, 10.44, 6.48], "La28": [3.31, 10.64, 11.88], "La30": [5.78, 12.21, 1.99], "La31": [2.84, 10.2, 3.01], "La32": [3.56, 8.76, 8.33], "La33": [7.96, 11.03, 11.43], "La35": [7.99, 9.01, 1.86], "La36": [10.66, 2.63, 7.44], "La40": [11.15, 1.25, 13.13], "O45": [11.7, 0.37, 2.7], "O46": [8.21, 8.71, 11.56], "O47": [9.73, 7.62, 1.39], "O48": [8.04, 11.4, 1.55], "O50": [6.99, 7.36, 3.5], "O51": [9.28, 4.71, 3.25], "O52": [9.75, 7.22, 8.77], "O53": [2.63, 3.73, -0.9], "O55": [11.58, 2.48, 5.25], "O56": [3.94, 5.71, 12.51], "O57": [8.04, 9.87, 4.23], "O58": [8.98, 4.15, 6.86], "O59": [11.73, 2.17, 11.09], "O62": [6.73, 3.82, 9.04], "O63": [2.98, -0.38, 2.34], "O65": [4.17, 6.97, 9.75], "O66": [11.61, 9.35, -0.39], "O67": [1.06, 8.9, 3.99], "O70": [13.95, 14.38, 7.29], "O72": [5.89, 9.55, 9.26], "O75": [7.2, 0.0, 10.28], "O76": [0.88, 5.5, 12.46], "O77": [6.24, 1.06, 1.04], "O78": [5.77, 2.89, 11.6], "O79": [8.8, 0.86, 6.32], "O81": [12.43, 6.7, 9.9], "O83": [7.02, 6.73, 9.37], "O87": [9.44, 0.7, 3.04], "O88": [9.75, -1.06, 12.86], "O89": [10.21, 6.95, 5.31], "O90": [10.72, 11.06, 5.92], "O91": [6.16, 4.38, 5.9], "O94": [8.97, 1.94, 8.88], "O95": [4.14, 8.31, 3.52], "O96": [7.63, 10.85, 7.1], "O97": [8.85, 3.05, 0.58], "O98": [5.2, 11.2, 4.22], "O100": [10.4, 10.39, 2.51], "O101": [9.55, 10.37, 9.5], "O102": [11.73, 4.38, 8.42], "O103": [3.78, 4.33, 8.26], "O104": [1.86, 11.84, 4.58], "Al105": [9.78, 11.78, 1.59]}}, {"charge": "0", "unpaired_electrons": 0, "lowest_of_the_charges_tried_at_fermi_levels": "above 0.80 eV and below 4.21 eV", "formation_energy_in_r2scan_ev": 0.89, "bonds_of_the_added_Al": "O at 1.77, O at 1.78, O at 1.78, O at 1.79 Å", "unpaired_electrons_tried_in_either_method": [0], "starts": {"HSE06": 1, "r²SCAN": 15}, "largest_force_ev_per_angstrom": 0.016, "relaxed_positions_of_atoms_that_moved_over_0.15_angstrom": {"La2": [9.55, 12.15, 7.97], "La3": [7.67, 2.24, 2.56], "La4": [2.15, 3.4, 7.05], "La5": [11.94, 8.49, 1.83], "La7": [7.79, 2.12, 10.96], "La8": [10.74, 0.41, 4.84], "La10": [7.96, 8.73, 8.41], "La11": [1.52, 0.39, 9.94], "La14": [8.6, 5.11, 9.1], "La16": [10.28, 9.24, 4.76], "La17": [0.36, 4.0, 10.68], "La21": [7.61, 12.09, 4.93], "La22": [10.12, 7.37, 11.18], "La25": [11.7, 10.67, 10.68], "La27": [1.19, 10.55, 6.49], "La30": [5.8, 12.14, 1.99], "La31": [2.83, 10.21, 2.99], "La33": [7.95, 10.98, 11.4], "La36": [10.6, 2.66, 7.46], "La40": [11.19, 1.26, 13.21], "O45": [11.65, 0.73, 2.83], "O48": [7.92, 11.11, 1.42], "O50": [6.97, 7.33, 3.56], "O51": [9.28, 4.72, 3.33], "O52": [9.7, 7.19, 8.78], "O53": [2.68, 3.73, -0.88], "O54": [0.25, 11.57, 8.39], "O55": [11.58, 2.61, 5.3], "O57": [8.07, 9.85, 4.27], "O58": [8.94, 4.2, 6.93], "O59": [11.78, 2.2, 11.12], "O60": [3.59, 11.02, 7.28], "O62": [6.69, 3.75, 9.13], "O63": [3.05, -0.39, 2.32], "O66": [11.56, 9.37, -0.39], "O67": [1.04, 8.94, 3.95], "O70": [14.02, 14.34, 7.29], "O75": [7.16, 0.0, 10.31], "O77": [6.29, 1.01, 1.07], "O78": [5.8, 2.91, 11.69], "O79": [8.77, 0.98, 6.43], "O81": [12.36, 6.74, 9.91], "O87": [8.84, 0.28, 3.53], "O88": [9.68, -1.01, 13.06], "O90": [10.73, 11.17, 5.9], "O92": [0.87, -0.75, 12.0], "O94": [8.98, 1.98, 8.99], "O95": [4.15, 8.34, 3.51], "O96": [7.69, 10.87, 7.12], "O97": [8.86, 3.02, 0.67], "O98": [5.27, 11.19, 4.2], "O100": [10.33, 10.24, 2.48], "O101": [9.59, 10.46, 9.55], "O102": [11.75, 4.38, 8.43], "O103": [3.78, 4.3, 8.27], "O104": [1.92, 11.86, 4.57], "Al105": [9.59, 11.67, 1.71]}}, {"charge": "−1", "unpaired_electrons": 1, "carriers": "some trapped elsewhere in the film", "lowest_of_the_charges_tried_at_fermi_levels": "above 4.21 eV", "formation_energy_in_r2scan_ev": 4.29, "correction_included_in_hse06_ev": 0.25, "bonds_of_the_added_Al": "O at 1.77, O at 1.77, O at 1.78, O at 1.78 Å", "atoms_with_most_spin": [{"atom": "La16", "spin": 0.26, "from_the_added_atom_angstrom": 4.1, "bonds": "O at 2.29, O at 2.34, O at 2.36, O at 2.64, O at 2.85, La at 4.05 Å"}, {"atom": "La10", "spin": 0.13, "from_the_added_atom_angstrom": 6.4, "bonds": "O at 2.36, O at 2.41, O at 2.46, O at 2.53, O at 2.54, O at 2.58, O at 3.13, La at 4.05 Å"}, {"atom": "La15", "spin": 0.12, "from_the_added_atom_angstrom": 7.8, "bonds": "O at 2.28, O at 2.35, O at 2.42, O at 2.42, O at 2.61, O at 2.98 Å"}], "unpaired_electrons_tried_in_either_method": [1], "starts": {"HSE06": 2, "r²SCAN": 16}, "largest_force_ev_per_angstrom": 0.017, "relaxed_positions_of_atoms_that_moved_over_0.15_angstrom": {"La2": [9.56, 12.1, 7.9], "La3": [7.66, 2.27, 2.53], "La4": [2.14, 3.46, 7.06], "La5": [11.94, 8.55, 1.9], "La7": [7.78, 2.11, 10.92], "La8": [10.72, 0.44, 4.79], "La9": [6.02, 7.8, 11.17], "La10": [8.07, 8.72, 8.33], "La11": [1.5, 0.26, 9.85], "La14": [8.68, 5.09, 9.09], "La16": [10.09, 9.19, 4.85], "La17": [0.42, 3.96, 10.65], "La20": [8.03, 5.71, 5.01], "La21": [7.58, 12.14, 4.89], "La25": [11.65, 10.63, 10.65], "La27": [1.09, 10.4, 6.37], "La28": [3.29, 10.64, 11.86], "La30": [5.77, 12.16, 1.97], "La31": [2.87, 10.24, 3.01], "La33": [7.91, 10.98, 11.39], "La36": [10.62, 2.65, 7.43], "La40": [11.2, 1.25, 13.15], "O45": [11.68, 0.75, 2.77], "O46": [8.22, 8.64, 11.46], "O48": [7.89, 11.17, 1.43], "O50": [7.0, 7.35, 3.51], "O51": [9.27, 4.6, 3.27], "O52": [9.74, 7.15, 8.88], "O53": [2.7, 3.8, -0.88], "O55": [11.58, 2.65, 5.27], "O56": [4.01, 5.81, 12.47], "O57": [8.0, 9.9, 4.21], "O58": [8.91, 4.17, 6.91], "O59": [11.85, 2.17, 11.07], "O62": [6.73, 3.76, 9.16], "O63": [3.03, -0.36, 2.29], "O66": [11.6, 9.36, -0.37], "O67": [1.09, 8.96, 4.04], "O70": [13.93, 14.42, 7.29], "O72": [5.93, 9.55, 9.2], "O75": [7.12, 0.01, 10.27], "O77": [6.25, 1.02, 1.04], "O78": [5.8, 2.92, 11.7], "O79": [8.71, 1.02, 6.39], "O81": [12.46, 6.73, 9.87], "O83": [7.0, 6.67, 9.34], "O84": [1.56, 8.23, 6.99], "O87": [8.84, 0.34, 3.47], "O88": [9.66, -1.0, 13.02], "O89": [10.16, 6.88, 5.19], "O92": [0.82, -0.8, 11.95], "O94": [9.02, 1.93, 8.97], "O96": [7.67, 10.88, 7.04], "O97": [8.85, 3.0, 0.62], "O98": [5.17, 11.21, 4.19], "O100": [10.31, 10.28, 2.45], "O101": [9.5, 10.48, 9.59], "O103": [3.81, 4.33, 8.27], "O104": [1.9, 11.87, 4.56], "Al105": [9.58, 11.7, 1.68]}}]}